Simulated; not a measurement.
{"formula": "SrS2O6", "space_group": "R3", "property": "electric field gradients and quadrupole couplings", "method": {"name": "r²SCAN+rVV10", "program": "dft", "known_error": "In our tests on 74 crystals, 83 quadrupole couplings of various elements lay typically 10% from the measured ones, and within 25% four times in five, though small ones can be far off."}, "notes": ["The gradients are for atoms at rest. Vzz is the tensor's principal value of largest size. A coupling is the size of eQVzz/h, for the isotope's tabulated quadrupole moment Q (Stone, IAEA, INDC(NDS)-0833, 2021). A site's number counts its element's sites in the structure's order.", "The remaining notes are on the crystal's structure and ground state.", "The gap in r²SCAN+rVV10 is typically 20 to 30% too narrow, by our tests."], "structure": {"cell": {"a": 5.883, "c": 16.484}, "sites": [["Sr", "3a", 0, 0, 0], ["S", "3a", 0, 0, 0.2676], ["S", "3a", 0, 0, 0.3981], ["O", "9b", 0.1297, 0.4009, 0.0859], ["O", "9b", 0.1393, 0.7419, 0.9128]], "relaxed_in": "r²SCAN+rVV10", "starting_structure": "a calculated one from the Alexandria database"}, "values": {"sites": {"Sr": {"Vzz_1e21_V_per_m2": -0.41, "asymmetry": 0.0, "isotope": "87Sr", "quadrupole_coupling_size_MHz": 3.04, "highest_NQR_line_MHz": 0.506}, "S1": {"Vzz_1e21_V_per_m2": -0.36, "asymmetry": 0.0, "isotope": "33S", "quadrupole_coupling_size_MHz": 0.606, "highest_NQR_line_MHz": 0.303}, "S2": {"Vzz_1e21_V_per_m2": -0.183, "asymmetry": 0.0, "isotope": "33S", "quadrupole_coupling_size_MHz": 0.306, "highest_NQR_line_MHz": 0.153}, "O1": {"Vzz_1e21_V_per_m2": 12.2, "asymmetry": 0.26, "Vzz_axis": "towards a neighbouring S", "isotope": "17O", "quadrupole_coupling_size_MHz": 7.54, "highest_NQR_line_MHz": 2.23}, "O2": {"Vzz_1e21_V_per_m2": 12.2, "asymmetry": 0.27, "Vzz_axis": "towards a neighbouring S", "isotope": "17O", "quadrupole_coupling_size_MHz": 7.54, "highest_NQR_line_MHz": 2.23}}}, "ground_state": {"method": "r²SCAN+rVV10", "program": "dft", "energy_above_hull_meV_per_atom": 138, "magnetic_order": "none"}, "notes_on_the_results": {"notes": ["By Löwdin's projections, O1's p orbital along the axis of Vzz holds 1.44 electrons, and the two across it 1.75 each on average; O2's p orbital along the axis of Vzz holds 1.44 electrons, and the two across it 1.75 each on average. These counts move charge from anions to cations, so they compare only between sites with like neighbours, and to about 0.03 electron. In our tests such counts followed large changes of a gradient, but not always those of about 10%."]}, "run_times": {"this_property": ["r²SCAN+rVV10 single point with electric field gradients (9 atoms, 245 k-points): 20 s on 4 vCPUs (AMD EPYC).", "r²SCAN+rVV10 single point (9 atoms, 245 k-points): 28 s on 4 vCPUs (AMD EPYC).", "Together these used 3.2 vCPU-minutes."]}}